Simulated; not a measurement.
{"formula": "CoRuF6", "space_group": "R-3", "property": "barrier to an ion's migration", "of": {"ion": "F", "charge": -1, "mechanism": "vacancy", "path": "the easiest"}, "method": {"name": "r²SCAN+U (U = 2.3 eV on Co) in a supercell, on paths from nudged elastic bands in the learned potential PET-OMat", "program": "The DFT code, with UPET 0.3.1 and ASE 3.30 for the paths", "known_error": "For halide vacancies in seven simple salts in our tests, plain r²SCAN missed measured barriers by about 0.15 eV on average, and made the fluorides' too low; none of those tests was on a magnet."}, "notes": ["The remaining notes are on the crystal's structure and ground state.", "r²SCAN+U can choose the wrong magnetic order, or give one to a crystal that really has none."], "caution": "Some of these results are doubtful; see the notes after them.", "values": {"barrier_eV": null}, "structure": {"cell": {"a": 5.019, "c": 13.707}, "sites": [["Co", "3a", 0, 0, 0], ["Ru", "3b", 0, 0, 0.5], ["F", "18f", 0.0125, 0.3645, 0.2487]], "relaxed_in": "r²SCAN+U (U = 2.3 eV on Co)", "starting_structure": "a calculated one, made by putting other elements into a structure from the Materials Project or the Crystallography Open Database and relaxing it with the learned potential PET-OMat"}, "ground_state": {"method": "r²SCAN+U", "program": "dft", "energy_above_hull_meV_per_atom": 0, "magnetic_order": "antiferromagnetic"}, "notes_on_the_results": {"notes": ["No barrier is given, since with the charge of F as a simple ion, the vacancy's supercell has no gap left, so either that isn't its charge or the supercell is too small.", "The search ran in the learned potential PET-OMat, in a supercell of 64 atoms that repeats every 10.0 Å, with the crystal's lattice held. The vacancy is made by removing F⁻, against a uniform background charge.", "Energies are counted from the vacancy's lowest form, and the potential's values, with the same correction for the cell's size, are in brackets. Those come from structures that the potential relaxed and DFT didn't. The hops calculated in r²SCAN+U are one of 2.71 Å along ⟨1 −1 0⟩, with its saddle at 0.66 eV (0.61); one of 2.88 Å in the ab plane, at 0.87 eV (0.65).", "The potential's own energies, on structures that it relaxed and DFT didn't, give 0.65 eV. Taken as they stand, DFT's give a path in the ab plane at 0.87 eV, which includes −0.07 eV for the cell's size, from structures that the potential relaxed and DFT didn't. That figure fails a check, so it may be far off, and doesn't count as a value.", "In the supercell the potential has 0.72 eV for the saddle that limits its own easiest path, and on the same structures, with no atom moved, a second potential, MACE-MPA-0, has 0.81 eV.", "The remaining notes are on the crystal's structure and ground state.", "In its magnetic order, a distortion strains the crystal by up to 0.5% and shifts atoms by up to 0.03 Å, which is averaged out in the structure that is given.", "The crystal has moments on Ru, which has no U, and in our tests on such compounds the gap in r²SCAN+U was typically a third of HSE06's.", "The ground state leaves out spin–orbit coupling, which is strong on Ru, and can change or remove the moments, and with them the order and any gap."]}, "run_times": {"this_property": ["The learned potential PET-OMat, relaxations and nudged elastic bands for a vacancy's hops (63 atoms, at least 8 paths, minima and saddles relaxed again with 255 atoms): 13 min on 16 vCPUs (AMD EPYC).", "The learned potential PET-OMat, finite-difference Hessian to precondition DFT's steps, 3 runs (63 atoms): 43 to 52 s each on 4 vCPUs (AMD EPYC), summing to 2.4 min.", "r²SCAN+U single point, 13 runs (63 atoms, 9 k-points, spin-polarised, charged cell): 4.1 to 22 min each on 16 vCPUs, summing to 2.5 h.", "r²SCAN+U single point, with its SCF unconverged, 3 runs (63 atoms, 9 k-points, spin-polarised, charged cell): 4.7 to 12 min each on 16 vCPUs, summing to 22 min.", "Together these used 50 vCPU-hours."]}}